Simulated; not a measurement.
{"formula": "ScNi2Pt", "space_group": "P4/mmm", "property": "magnetic moments under pressure", "method": {"name": "r²SCAN, from cells of slightly less and more volume with the shape and atoms relaxed, at 0 K", "program": "dft", "known_error": "In our tests of r²SCAN on three strongly magnetic metals, the net moment's fall with pressure was within 12% of the measured one in two of them, but three times too small in YFe₂, and in 29 crystals whose d ln m/d ln V was 1 or more, another meta-GGA found no magnetic order in half, and typically differed by a factor of two in the rest."}, "notes": ["The values leave out spin–orbit coupling.", "The remaining notes are on the crystal's structure and ground state.", "r²SCAN can give a metal moments that are too large, or that the real one lacks, and can choose the wrong order."], "structure": {"cell": {"a": 3.801, "c": 3.769}, "sites": [["Sc", "1a", 0, 0, 0], ["Ni", "2e", 0, 0.5, 0.5], ["Pt", "1c", 0.5, 0.5, 0]], "relaxed_in": "r²SCAN", "starting_structure": "a calculated one from the Alexandria database"}, "values": {"log_moment_slope_with_log_volume": 1.28, "hydrostatic_bulk_modulus_GPa": 179}, "ground_state": {"method": "r²SCAN", "program": "dft", "energy_above_hull_meV_per_atom": 0, "magnetic_order": "ferromagnetic"}, "notes_on_the_results": {"notes": ["With 2% less and more volume (steps of 0.02 in ln V), and the shape and atoms relaxed, in the same magnetic order, the pressure changes by +3.75 and −3.41 GPa, which is a bulk modulus of 179 GPa. Each 1% of volume changes a by 0.31% and c by 0.38%.", "The integral of the spin density's size, which is 0.32 μB per atom, changes by −2.53% when squeezed and by +2.58% when stretched, so d ln m/d ln V is 1.28. The net moment changes by −0.005 and +0.005 μB per formula unit."]}, "run_times": {"this_property": ["r²SCAN relaxation in a fixed cell, 5 runs (4 atoms, 3,920 k-points, spin-polarised, 1 step): 7 to 13 s each on 16 vCPUs (AMD EPYC), summing to 54 s."]}}